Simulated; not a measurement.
{"title": "The residual resistivity of Al3Y (D019) with Y on sites of Al, 6.2 for each 100 of all its sites, which is 8% of its Al sites", "composition, at.%": {"Y": 31.2, "Al": 68.8}, "the perfect crystal": "Al3Y (D019), P6_3/mmc (194)", "series": ["The residual resistivity of Al3Y (D019) with Y on sites of Al", "The residual resistivity of Al3Y (D019) with defects, about 6 for each 100 of all the crystal's sites", "The residual resistivity of aluminides with the other element on sites of Al, about 6 for each 100 of all the crystal's sites"], "method": "The Kubo–Greenwood formula, summed by our own script on the levels and velocities of plane-wave PAW DFT in VASP 6.6.1, in r²SCAN, PBEsol and LDA, all on structures that PBEsol relaxed at 400 eV on 2×2×2 k-points. Each method has one self-consistent run on each cell, on 8 other inequivalent k-points, at 400 eV, with a Gaussian smearing of 0.1 eV and the PBE PAW datasets Al and Y_sv. The runs have no spin, and no moments were tried. A periodic cell conducts perfectly by itself, so each one's conductivity, as a mean over directions, was summed with an added scattering rate η of 0.1 to 0.5 eV (a Lorentzian's half width), and fitted to 1/(ρ + aη) + cη. The result is the cells' mean ρ, and the extrapolation is our own. The atoms are at rest, so it leaves out phonons, as well as grain boundaries, surfaces, spin–orbit coupling and localisation beyond the cell.", "structures found by": "Three supercells of different shapes each had 48 Y and 144 Al sites. In each, 12 random Al atoms were replaced by Y. Each cell was shaken and relaxed on the learned potential PET-MAD, and PBEsol then relaxed its atoms and its cell. The disorder is frozen in, and wasn't annealed. We didn't calculate whether the crystal would hold so much, or would hold it in this form, so a real film may instead have other defects, clusters or a second phase.", "our tests": "We compared about 680 of our results with about 3 defects for each 100 sites, in PBEsol, with the dilute limit by another method and program, which they needn't match exactly. In hosts with ample carriers, about 530 defects with no spin gave a median of 0.99 times that limit, with four fifths between 0.78 and 1.22 times, and all between 0.3 and 2.5. Another 70 weak scatterers, whose limit is under 5 µΩ·cm, gave 0.8 to 2.3 times, and 34 that were run with spin 0.2 to 1.9. In semimetals and other hosts with few carriers, 46 gave 0.1 to 3.3 times. That leaves out the cases that we call unresolved and ten whose guests lay in another place, and no larger amount was compared. The functionals share these errors, so their spread is no bound on them.", "lab check": "This method narrowly passed its lab check on crystals. r²SCAN (or PBEsol, for three with moments) was off by a factor of 1.32 on average, where our limit for passing is 1.35, against the measured residual resistivities of 21 crystals with 2 to 26% of vacancies or solutes. It gave 0.6 to 1.3 times the measured value, but 3.5 times for one nitride whose perfect crystal is unstable. It put in the right order all ten pairs that differ only in amount, and whose measured values differ by over 20%. None had interstitials or exchanged atoms, and none was of NiAl, TiN, Ru, Mo, Rh or Ir.", "results": {"r²SCAN": {"the residual resistivity, in µΩ·cm": 122, "the same from each cell alone, µΩ·cm": [137, 128, 102], "the same from η of 0.2 to 0.6 eV, µΩ·cm": 128, "the same for the perfect crystal, which should give zero, µΩ·cm": 3.1, "states at the Fermi level, per eV and atom": 0.42, "the perfect crystal's states there": 0.37}, "PBEsol": {"the residual resistivity, in µΩ·cm": 122, "the same from each cell alone, µΩ·cm": [133, 125, 108], "the same from η of 0.2 to 0.6 eV, µΩ·cm": 127, "the same for the perfect crystal, which should give zero, µΩ·cm": 3.7, "states at the Fermi level, per eV and atom": 0.48, "the perfect crystal's states there": 0.41}, "LDA": {"the residual resistivity, in µΩ·cm": 124, "the same from each cell alone, µΩ·cm": [133, 126, 111], "the same from η of 0.2 to 0.6 eV, µΩ·cm": 128, "the same for the perfect crystal, which should give zero, µΩ·cm": 3.7, "states at the Fermi level, per eV and atom": 0.48, "the perfect crystal's states there": 0.41}}, "the methods' range, as % of their mean": 2, "the resistivity over the number of defects for each 100 of all the sites, µΩ·cm": {"r²SCAN": 20, "PBEsol": 20, "LDA": 20}, "each element's rough share of the states at the Fermi level within the atoms' spheres, in r²SCAN, %": {"Y": 77, "Al": 23}, "the relaxed cells, in PBEsol": {"density, g/cm³": 3.82, "the perfect crystal's density, g/cm³": 3.68, "swelling over the perfect crystal with as many sites, % by volume (unsure by 0.5 points or more)": 5.1, "the largest principal strain of any cell against the perfect crystal, at equal volumes, % (unsure by up to 2 points)": 1.7, "rms move of the atoms from their sites, Å": 0.16, "shortest and typical distance from an atom of the first element to the nearest of the second, Å": {"Y–Y": [2.88, 3.22], "Y–Al": [2.87, 2.99], "Al–Al": [2.67, 2.76]}}, "the first cell": {"vectors, Å": [[6.302, 10.812, 9.475], [6.337, -10.816, 9.454], [12.599, -0.029, -9.436]], "atoms, Å": [["Al", 15.75, -3.79, -1.2], ["Al", 17.56, -0.83, -1.18], ["Al", 13.88, -0.83, -1.16], ["Al", 6.32, -1.65, 5.91], ["Al", 8.05, -4.65, 5.9], ["Al", 12.69, 1.74, -5.86], ["Al", 20.66, -6.37, 3.57], ["Al", 9.47, -7.08, 10.67], ["Al", 1.46, 0.83, 1.22], ["Al", 4.89, 0.8, 1.14], ["Al", 9.44, -3.94, 3.61], ["Al", 11.32, -0.76, 3.66], ["Al", 7.68, -0.81, 3.63], ["Al", 12.61, -1.59, 1.26], ["Al", 10.76, -4.69, 1.22], ["Al", 14.38, -4.61, 1.18], ["Al", 9.46, -3.8, 8.27], ["Al", 11.22, -0.86, 8.26], ["Al", 7.79, -0.86, 8.27], ["Al", 12.65, -1.69, 5.92], ["Al", 10.84, -4.63, 5.93], ["Al", 14.24, -4.53, 5.92], ["Al", 9.52, -3.97, 12.96], ["Al", 11.24, -0.75, 12.97], ["Al", 20.34, -0.72, 3.51], ["Al", 12.61, -1.66, 10.71], ["Al", 10.82, -4.67, 10.65], ["Al", 14.32, -4.56, 10.69], ["Al", 6.27, 1.62, -1.14], ["Al", 14.34, -6.17, 8.29], ["Al", 10.85, -6.25, 8.29], ["Al", 15.66, -7.07, 5.92], ["Al", 7.69, 0.93, -3.53], ["Al", 11.12, 0.81, -3.5], ["Al", 6.31, 1.57, 3.5], ["Al", 8.0, 4.54, 3.57], ["Al", 4.56, 4.5, 3.57], ["Al", 9.42, 3.81, 1.27], ["Al", 7.75, 0.83, 1.25], ["Al", 11.15, 0.79, 1.21], ["Al", 6.35, 1.61, 8.31], ["Al", 8.04, 4.56, 8.24], ["Al", 17.22, 4.55, -1.15], ["Al", 9.4, 3.73, 5.9], ["Al", 7.71, 0.75, 5.95], ["Al", 11.26, 0.78, 5.97], ["Al", 18.92, 1.7, 3.51], ["Al", 20.72, 4.58, 3.6], ["Al", 17.15, 4.54, 3.51], ["Al", 9.5, 3.85, 10.6], ["Al", 7.71, 0.76, 10.58], ["Al", 11.28, 0.77, 10.56], ["Al", 15.86, 7.05, -1.19], ["Al", 23.76, -0.9, 8.29], ["Al", 12.6, -1.63, 15.4], ["Al", 4.65, 6.13, 5.96], ["Al", 7.97, 6.14, 5.91], ["Al", 17.51, -0.75, 3.6], ["Al", 14.05, -0.8, 3.54], ["Al", 17.28, -4.58, 1.11], ["Al", 8.01, -4.64, 10.68], ["Al", 15.7, -3.74, 8.26], ["Al", 17.47, -0.91, 8.36], ["Al", 18.92, -1.4, 6.0], ["Al", 17.0, -4.67, 5.92], ["Al", 20.89, -4.79, 5.93], ["Al", 12.53, 1.51, -1.18], ["Al", 14.44, 4.57, -1.14], ["Al", 10.76, 4.63, -1.16], ["Al", 15.82, 3.67, -3.48], ["Al", 13.97, 0.78, -3.54], ["Al", 4.97, 0.76, 5.94], ["Al", 12.63, 1.63, 3.62], ["Al", 14.29, 4.55, 3.56], ["Al", 10.86, 4.54, 3.61], ["Al", 15.74, 3.79, 1.18], ["Al", 13.96, 0.81, 1.19], ["Al", 17.55, 0.8, 1.21], ["Al", 12.66, 1.58, 8.26], ["Al", 14.39, 4.59, 8.29], ["Al", 10.8, 4.57, 8.25], ["Al", 15.79, 3.76, 5.88], ["Al", 14.05, 0.83, 5.9], ["Al", 17.55, 0.93, 5.88], ["Al", 12.62, 1.64, 12.98], ["Al", 8.01, -6.3, 3.53], ["Al", 10.93, 4.57, 12.93], ["Al", 15.71, 3.76, 10.68], ["Al", 14.04, 0.85, 10.7], ["Al", 17.51, 0.78, 10.62], ["Al", 6.31, -9.32, 8.26], ["Al", 8.13, -6.21, 8.27], ["Al", 17.16, -6.21, -1.17], ["Al", 9.46, -7.04, 5.91], ["Al", 13.98, 0.79, 15.39], ["Al", 11.2, -9.95, 5.98], ["Al", 9.34, 6.94, 3.65], ["Al", 17.54, -0.74, 13.1], ["Al", 13.94, -0.77, 13.13], ["Al", 18.87, -1.7, 10.78], ["Al", 9.43, 7.0, 8.25], ["Al", 4.85, -0.82, -1.23], ["Al", 7.67, 9.99, 8.26], ["Al", 12.54, 9.35, 5.94], ["Al", 10.68, 6.11, 5.94], ["Al", 14.47, 6.12, 5.96], ["Al", 3.18, -3.7, 3.48], ["Al", 4.87, -0.86, 3.55], ["Al", 14.06, -0.82, -5.92], ["Al", 10.9, 6.23, 10.56], ["Al", 8.02, -4.6, 1.14], ["Al", 18.94, 1.58, 8.33], ["Al", 14.37, -6.22, -1.13], ["Al", 17.12, 4.62, 8.32], ["Al", 22.09, 3.77, 5.95], ["Al", 11.18, 0.79, 15.38], ["Al", 12.59, -9.12, 3.58], ["Al", 14.32, -6.24, 3.59], ["Al", 10.84, -6.3, 3.57], ["Al", 15.74, -6.95, 1.24], ["Al", 20.26, 0.81, 10.74], ["Al", 17.67, -10.01, 1.27], ["Al", 15.79, 6.88, 3.61], ["Al", 11.34, -0.66, -5.87], ["Al", 13.89, 10.1, 3.58], ["Al", 18.95, 9.2, 1.15], ["Al", 17.15, 6.18, 1.16], ["Al", 8.15, 6.19, 10.61], ["Al", 9.45, -3.71, -1.16], ["Al", 11.08, -0.86, -1.11], ["Al", 17.18, 6.2, 5.93], ["Al", 14.37, -4.55, -3.56], ["Y", 15.76, -1.71, -3.48], ["Y", 6.41, -3.67, 8.23], ["Y", 4.81, -4.47, 5.83], ["Y", 18.98, -7.31, 0.98], ["Y", 3.23, 1.75, 3.6], ["Y", 17.48, -6.32, 3.56], ["Y", 9.63, -1.86, 1.49], ["Y", 12.47, -3.65, 3.51], ["Y", 9.49, -1.82, 5.86], ["Y", 12.48, -3.72, 8.33], ["Y", 9.56, -1.84, 10.69], ["Y", 12.56, -3.63, 13.04], ["Y", 12.55, -7.17, 5.95], ["Y", 9.45, 1.93, -1.12], ["Y", 6.28, 3.63, 1.17], ["Y", 9.47, 1.74, 3.62], ["Y", 6.3, 3.53, 5.91], ["Y", 9.5, 1.78, 8.28], ["Y", 18.94, 3.62, 1.18], ["Y", 9.56, 1.84, 12.78], ["Y", 22.16, -2.0, 5.7], ["Y", 6.38, 7.18, 8.31], ["Y", 20.6, -1.09, 8.42], ["Y", 15.62, -1.67, 1.01], ["Y", 19.17, -3.56, 3.93], ["Y", 15.85, -3.51, 3.47], ["Y", 18.86, -1.98, 1.26], ["Y", 15.84, -1.72, 5.89], ["Y", 18.89, -3.77, 7.88], ["Y", 14.26, -0.98, 8.33], ["Y", 12.65, 3.56, -3.32], ["Y", 15.75, 1.73, -1.15], ["Y", 12.57, 3.47, 1.14], ["Y", 15.74, 1.81, 3.5], ["Y", 12.6, 3.63, 5.99], ["Y", 15.82, 1.89, 8.28], ["Y", 12.6, 3.58, 10.55], ["Y", 15.75, 1.77, 13.05], ["Y", 6.36, -7.31, 5.97], ["Y", 9.42, -9.02, 8.27], ["Y", 15.67, -1.72, 10.98], ["Y", 12.58, 7.23, 3.94], ["Y", 11.0, 6.43, 1.25], ["Y", 14.16, 6.48, 1.18], ["Y", 9.39, 9.01, 5.92], ["Y", 12.53, 7.02, 8.01], ["Y", 3.05, -1.78, 1.1], ["Y", 6.41, -3.66, 3.51], ["Y", 6.31, -1.91, 1.13], ["Y", 18.87, 3.73, 5.97], ["Y", 22.18, 1.87, 8.57], ["Y", 20.66, 1.04, 5.93], ["Y", 12.55, -7.19, 1.19], ["Y", 15.72, -9.07, 3.5], ["Y", 15.94, 9.12, 1.5], ["Y", 18.92, 7.12, 3.35], ["Y", 9.33, -1.79, -3.77], ["Y", 12.59, -3.71, -0.97], ["Y", 7.98, -0.92, -1.16], ["Y", 12.52, -1.95, -3.53]]}, "run_times": ["relaxations with the learned potential PET-MAD, and not DFT, 4 runs (192 atoms): 24 to 52 s each on 4 vCPUs (AMD EPYC, Intel Xeon).", "PBEsol relaxation, in VASP, 4 runs (192 atoms): 1,065 to 3,391 s each on 32 vCPUs (AMD EPYC).", "r²SCAN single point with optical matrix elements, in VASP, 6 runs (192 atoms): 1,001 to 3,933 s each on 32 vCPUs (AMD EPYC).", "PBEsol single point with optical matrix elements, in VASP, 6 runs (192 atoms): 831 to 2,489 s each on 32 vCPUs (AMD EPYC).", "LDA single point with optical matrix elements, in VASP, 6 runs (192 atoms): 1,065 to 2,440 s each on 32 vCPUs (AMD EPYC)."]}